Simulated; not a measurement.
{"formula": "Rb2Cr2SnSe6", "space_group": "C2/m", "property": "Bader charges", "method": {"name": "r²SCAN+rVV10, with Bader's analysis of the density", "program": "our DFT code", "known_error": "In our tests on over 100 crystals, our DFT code's and VASP's mean charges of an element differed by 0.01 e in the median, and by about 0.3 e at most, in perchlorates, where our DFT code's match a calculation with all the electrons."}, "notes": ["A Bader charge is not an oxidation state: in a salt it's usually smaller, and in an alloy it also counts how the atoms share the space.", "Our own script averages the atoms' charges, and gives any maximum of the density on a bond between two like atoms of a non-metal or metalloid to those atoms.", "The values leave out spin–orbit coupling.", "The remaining notes are on the crystal's structure and ground state.", "Without a U, the gap in r²SCAN+rVV10 of a compound with moments on an open d shell can be several times too narrow.", "With spin–orbit coupling a gap in r²SCAN+rVV10 is usually too narrow, so it needn't be nearer the real one than the gap without.", "r²SCAN+rVV10 can choose the wrong magnetic order, or give one to a crystal that really has none."], "caution": "The crystal's structure or ground state is in some doubt; see the notes after the results.", "structure": {"cell": {"a": 6.55, "b": 11.389, "c": 8.28, "beta": 104.57}, "sites": [["Rb", "4g", 0, 0.1631, 0], ["Cr", "4h", 0, 0.3325, 0.5], ["Sn", "2c", 0, 0, 0.5], ["Se", "4i", 0.2937, 0, 0.3215], ["Se", "8j", 0.2322, 0.1741, 0.6767]], "relaxed_in": "r²SCAN+rVV10", "starting_structure": "a calculated one from the Alexandria database"}, "values": {"mean_charges_e": {"Rb": 0.8, "Cr": 1.29, "Sn": 1.39, "Se": -0.93}, "mean_basin_volumes_Å3": {"Rb": 28.4, "Cr": 10.8, "Sn": 16.7, "Se": 32.4}}, "ground_state": {"method": "r²SCAN+rVV10", "program": "our DFT code", "energy_above_hull_meV_per_atom": 8, "magnetic_order": "antiferromagnetic"}, "notes_on_the_results": {"notes": ["The basins leave out 3% of the cell, where the density is under 0.001 electrons per bohr³.", "The remaining notes are on the crystal's structure and ground state.", "The ground state's band edges weren't searched for again with spin–orbit coupling, so its gap with that may be too wide."]}, "run_times": {"this_property": ["Our DFT code, r²SCAN+rVV10 single point with Bader charges (22 atoms, 72 k-points, spin-polarised): 1.7 min on 16 vCPUs (Intel Xeon)."]}}